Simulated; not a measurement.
{"material": "amorphous SiO₂/largely crystalline HfO₂ with an oxide layer of 50% Al and 50% Ca, at 3.6×10¹⁴ cations/cm²", "family": "thinner and thicker dipole layers between amorphous silica and largely crystalline hafnia", "design": {"dopant": "Al", "codopant": "Ca", "share": 50, "cations": 4}, "added_cations_1e14_per_cm2": {"Al": 1.81, "Ca": 1.81}, "method": "Learned potentials made this structure. NEP89 quenched the two films, and PET-MAD relaxed them, and then, with every mass set to 25 u, melted the middle of the stack at 5000 K, held it at 3200 K for 4.5 ps, cooled it to 1400 K in 9 ps and then to 100 K, and relaxed it. r²SCAN at 500 eV (PAW, Γ point, dipole correction) then relaxed it for up to 12 steps, towards 0.12 eV/Å. Atoms tagged 0 stayed where the potentials put them, and those tagged 2 moved as one body. The undoped stacks' and crystalline oxides' values were calculated beforehand in the DFT code, with the same PAW files. A threshold shift is the vacuum step of a blank, which is the same stack with a layer of HfO₂, less this stack's. The blank's layer has as many cations as this one. What HSE06 adds to the blank is taken from a blank with eight. No cell was tested for whether bonds still join the silica to the hafnia.", "check_against_measurements": "At this dose the method failed its check. With La, Al and Y, mean shifts from the blank were 0.165 V off, where predicting no shift gives 0.166, though the three came out in the measured order. From the stack with no layer, which wasn't the check's zero, they were 0.05 V off. The measured values were interpolated or scaled from other doses, and the other elements and quantities are unchecked at this one. Measured with Al alone, in other stacks: +40 mV for each 10¹⁴/cm² (Suarez-Segovia et al., IEEE Electron Device Letters), and +0.12 V for 0.56 nm of its oxide (Zheng et al., IEEE Transactions on Electron Devices, 2022). No measured shift was compared for Ca.", "limits": "There is no silicon channel, gate metal or fixed charge, and the layer was put at the interface by hand. The potentials have no explicit long-range electrostatics. PET-MAD's energies favour large dipoles more than r²SCAN's do, so it probably exaggerates differences between layers. The slab's free faces can set its gap. The melt's height is fixed by an assumed volume for each oxide, which the added thickness mostly repeats.", "note": "This is one small glass. Its step scatters from glass to glass by 0.6 to 1.2 V, depending on the layer, so only the mean of many is a prediction. A state's shares are as the DFT code divides it among the atoms, and another division would give other shares.", "zero_of_the_shifts": "The blank only adds HfO₂ to HfO₂, which should shift nothing, yet its vacuum step lies 0.21 ± 0.05 V from that of the stack with no layer, for an unknown cause. So the zero of these shifts is unsure by about that much, and those from the blank were mostly more negative than the measured ones.", "threshold_shift_of_all_cells_V": {"mean": -0.305, "standard_error": 0.076, "cells": 128, "mean_from_the_stack_with_no_layer": -0.091}, "r2SCAN": {"vacuum_step_hafnia_less_silica_eV": 0.171, "slab_gap_eV": 3.536, "highest_filled_state_shares": {"O": 0.95, "Si": 0.01, "Hf": 0.03, "Ca": 0.0, "Al": 0.0}, "lowest_empty_state_shares": {"O": 0.63, "Si": 0.31, "Hf": 0.01, "Ca": 0.05, "Al": 0.0}, "threshold_shift_V": -1.574, "largest_force_left_eV_per_angstrom": 0.639, "dopants": {"Al": {"effective_coordination_number": 4.34, "oxygen_bond_angstrom": 1.811, "share_of_its_oxygens_on_Si": 0.44, "share_of_its_oxygens_on_Hf": 0.56}, "Ca": {"effective_coordination_number": 4.06, "oxygen_bond_angstrom": 2.338, "share_of_its_oxygens_on_Si": 0.56, "share_of_its_oxygens_on_Hf": 0.56}}, "Si_O_Si_bridges": 44, "oxygens_on_one_Si": 8, "O_O_bonds": 0}, "structure_from_the_learned_potentials": {"cell_angstrom": [10.5, 10.5, 27.0], "elements": "O O O Si O Si Si Si Si O O O Si O O Si O O Si O Si O O Si O Si O Si O Si O O O O O Si O O Si O Si O O O O O O Si O O O O O O O Si O Si Si Si Si O Si O O O O O Si O O O O Hf O Hf Hf O O O O O O O O O Hf Hf O O O Hf O Hf O O O O Hf O Hf O O O Hf O Hf Hf O O O O Hf Hf Hf O Hf Hf O Hf O O O Hf Hf Hf O O O Hf O Hf O O O O O O O O Hf O O O Ca O Al Ca O O Al O O", "tags": "101001111001011111000011000010001111110101010010000100011110101101010100221221221222211121211122222122112111212212211112111122121221112121111222111111111", "positions_angstrom": [[2.949, 5.511, 10.015], [8.64, 5.703, 7.38], [2.453, 9.88, 8.96], [5.654, 4.928, 6.57], [6.681, 10.021, 8.68], [5.934, 0.944, 8.936], [1.351, 6.468, 14.308], [2.691, 6.599, 11.24], [1.728, 4.825, 9.154], [6.353, 4.644, 8.017], [8.553, 8.902, 7.262], [0.922, 6.091, 15.964], [1.719, 0.686, 8.361], [7.992, 1.194, 11.91], [8.404, 6.135, 12.053], [9.34, 0.387, 11.385], [4.574, 0.756, 9.803], [10.435, 1.672, 11.585], [2.967, 1.622, 5.792], [2.766, 3.223, 5.481], [8.082, 9.222, 8.759], [2.188, 3.916, 7.85], [7.52, 7.885, 9.528], [1.251, 2.318, 10.823], [8.873, 7.211, 5.233], [7.969, 4.474, 8.227], [9.904, 9.843, 5.221], [2.728, 4.519, 6.435], [10.322, 6.837, 13.775], [0.227, 0.651, 5.762], [0.451, 7.987, 6.603], [4.494, 1.259, 5.299], [7.169, 3.724, 11.873], [9.068, 10.06, 9.91], [8.326, 4.666, 9.786], [3.082, 8.398, 9.119], [1.085, 1.586, 9.441], [6.181, 6.043, 10.642], [8.563, 2.838, 5.839], [3.895, 9.996, 12.048], [8.208, 5.837, 5.81], [6.82, 2.015, 9.795], [2.876, 1.287, 7.386], [2.702, 1.859, 11.45], [8.455, 3.114, 7.453], [5.592, 3.574, 5.705], [1.475, 6.239, 12.166], [9.53, 8.482, 6.049], [0.432, 0.506, 7.378], [6.58, 5.996, 5.762], [1.726, 0.815, 5.1], [2.132, 7.895, 10.356], [4.114, 5.325, 6.696], [0.811, 6.047, 8.389], [7.326, 1.817, 5.424], [6.05, 7.65, 10.298], [5.356, 1.776, 12.021], [4.088, 0.951, 11.362], [4.652, 8.591, 12.562], [1.43, 6.865, 7.137], [6.8, 2.19, 11.398], [1.761, 5.754, 5.986], [7.494, 5.19, 11.106], [1.05, 3.874, 10.333], [8.563, 4.352, 5.154], [3.972, 7.192, 12.003], [5.712, 1.647, 7.538], [4.679, 8.089, 9.446], [5.797, 2.002, 5.967], [9.844, 9.758, 12.436], [2.737, 7.598, 7.767], [9.898, 2.016, 5.458], [8.016, 3.013, 20.087], [9.49, 10.012, 21.471], [0.835, 0.014, 15.786], [9.492, 3.012, 21.471], [1.652, 8.262, 20.368], [6.699, 8.301, 18.246], [0.286, 4.76, 21.839], [2.766, 6.512, 20.084], [6.378, 6.477, 16.261], [5.486, 6.514, 19.89], [8.344, 1.263, 21.9], [3.093, 4.762, 21.898], [8.014, 6.515, 20.087], [3.815, 2.92, 16.058], [5.213, 3.021, 17.699], [9.773, 9.736, 14.619], [0.285, 8.263, 21.842], [3.611, 6.723, 16.248], [5.485, 10.012, 19.89], [5.1, 9.979, 17.803], [4.088, 4.74, 17.806], [0.114, 6.393, 17.759], [0.239, 3.011, 19.883], [5.534, 1.262, 21.846], [2.768, 3.012, 20.083], [8.345, 8.264, 21.9], [4.239, 3.011, 21.474], [4.071, 1.268, 17.947], [6.903, 1.263, 20.375], [3.092, 1.263, 21.897], [8.25, 8.202, 14.399], [6.52, 10.08, 16.284], [6.904, 4.763, 20.373], [8.15, 5.08, 14.616], [5.015, 6.565, 17.783], [0.176, 10.089, 17.735], [0.236, 10.011, 19.884], [6.592, 4.71, 18.244], [0.237, 6.513, 19.885], [8.346, 4.765, 21.899], [7.452, 8.193, 16.364], [6.901, 8.264, 20.377], [1.655, 4.761, 20.368], [1.45, 1.202, 18.17], [2.629, 4.717, 16.275], [2.651, 1.291, 16.479], [9.391, 4.694, 18.056], [4.236, 10.012, 21.474], [0.945, 8.259, 18.146], [6.628, 2.94, 16.236], [1.432, 4.768, 18.159], [7.88, 4.848, 16.666], [1.654, 1.263, 20.367], [9.49, 6.513, 21.471], [3.55, 9.932, 16.174], [5.534, 4.762, 21.844], [1.332, 2.97, 16.217], [4.237, 6.511, 21.474], [5.489, 3.011, 19.889], [7.811, 1.27, 16.624], [8.853, 6.777, 16.865], [8.683, 0.816, 14.682], [3.092, 8.262, 21.896], [4.156, 8.315, 18.2], [0.285, 1.263, 21.839], [6.607, 1.284, 18.271], [2.358, 5.178, 14.306], [9.377, 1.222, 17.927], [10.49, 3.014, 17.708], [2.764, 10.013, 20.084], [8.014, 10.013, 20.087], [5.533, 8.262, 21.849], [8.691, 3.018, 13.988], [4.747, 8.525, 14.132], [8.617, 6.537, 13.832], [10.348, 7.57, 11.561], [6.052, 8.548, 11.665], [9.054, 3.058, 16.2], [3.45, 8.293, 15.356], [1.984, 7.98, 14.416], [9.135, 9.443, 16.581]]}, "structure_after_r2SCAN": {"cell_angstrom": [10.5, 10.5, 27.0], "elements": "O O O Si O Si Si Si Si O O O Si O O Si O O Si O Si O O Si O Si O Si O Si O O O O O Si O O Si O Si O O O O O O Si O O O O O O O Si O Si Si Si Si O Si O O O O O Si O O O O Hf O Hf Hf O O O O O O O O O Hf Hf O O O Hf O Hf O O O O Hf O Hf O O O Hf O Hf Hf O O O O Hf Hf Hf O Hf Hf O Hf O O O Hf Hf Hf O O O Hf O Hf O O O O O O O O Hf O O O Ca O Al Ca O O Al O O", "tags": "101001111001011111000011000010001111110101010010000100011110101101010100221221221222211121211122222122112111212212211112111122121221112121111222111111111", "positions_angstrom": [[2.899, 5.524, 10.025], [8.64, 5.703, 7.38], [2.454, 9.878, 8.916], [5.654, 4.928, 6.57], [6.681, 10.021, 8.68], [5.901, 0.928, 8.946], [1.009, 6.39, 14.098], [2.563, 6.624, 11.221], [1.714, 4.813, 9.162], [6.353, 4.644, 8.017], [8.553, 8.902, 7.262], [0.57, 6.111, 15.767], [1.719, 0.686, 8.361], [7.984, 1.198, 11.768], [8.307, 6.122, 11.901], [9.317, 0.402, 11.306], [4.558, 0.658, 9.829], [10.45, 1.657, 11.624], [2.967, 1.622, 5.792], [2.766, 3.223, 5.481], [8.082, 9.222, 8.759], [2.188, 3.916, 7.85], [7.523, 7.904, 9.564], [1.271, 2.274, 10.84], [8.873, 7.211, 5.233], [7.969, 4.474, 8.227], [9.904, 9.843, 5.221], [2.728, 4.519, 6.435], [10.046, 7.049, 13.636], [0.227, 0.651, 5.762], [0.451, 7.987, 6.603], [4.494, 1.259, 5.299], [7.009, 3.74, 11.785], [9.104, 10.083, 9.808], [8.324, 4.625, 9.77], [3.089, 8.409, 9.11], [1.061, 1.533, 9.465], [6.107, 6.005, 10.507], [8.563, 2.838, 5.839], [3.894, 9.915, 12.131], [8.208, 5.837, 5.81], [6.72, 2.045, 9.784], [2.876, 1.287, 7.386], [2.704, 1.773, 11.462], [8.455, 3.114, 7.453], [5.592, 3.574, 5.705], [1.249, 6.288, 12.017], [9.53, 8.482, 6.049], [0.432, 0.506, 7.378], [6.58, 5.996, 5.762], [1.726, 0.815, 5.1], [2.115, 7.935, 10.323], [4.114, 5.325, 6.696], [0.811, 6.047, 8.389], [7.326, 1.817, 5.424], [6.02, 7.628, 10.287], [5.345, 1.69, 12.043], [4.093, 0.852, 11.403], [4.596, 8.466, 12.626], [1.43, 6.865, 7.137], [6.749, 2.188, 11.399], [1.761, 5.754, 5.986], [7.39, 5.138, 11.028], [1.071, 3.82, 10.323], [8.563, 4.352, 5.154], [3.856, 7.124, 12.013], [5.712, 1.647, 7.538], [4.683, 8.107, 9.419], [5.797, 2.002, 5.967], [9.735, 9.699, 12.286], [2.737, 7.598, 7.767], [9.898, 2.016, 5.458], [7.394, 2.778, 19.752], [8.868, 9.777, 21.136], [0.394, -0.286, 15.553], [8.87, 2.777, 21.136], [1.031, 8.027, 20.033], [6.107, 8.065, 17.884], [-0.336, 4.525, 21.504], [2.144, 6.277, 19.749], [5.939, 6.16, 15.854], [4.865, 6.279, 19.555], [7.723, 1.028, 21.565], [2.472, 4.527, 21.563], [7.392, 6.28, 19.752], [3.224, 2.708, 15.782], [4.655, 2.781, 17.402], [9.356, 9.486, 14.396], [-0.337, 8.028, 21.507], [3.264, 6.132, 15.763], [4.864, 9.777, 19.555], [4.646, 9.841, 17.392], [3.499, 4.456, 17.623], [-0.462, 6.197, 17.451], [-0.383, 2.776, 19.548], [4.912, 1.026, 21.512], [2.146, 2.777, 19.748], [7.723, 8.029, 21.565], [3.618, 2.776, 21.139], [3.502, 1.04, 17.678], [6.281, 1.028, 20.04], [2.47, 1.028, 21.562], [7.787, 8.02, 14.095], [6.073, 9.926, 15.933], [6.282, 4.528, 20.038], [8.206, 4.877, 14.376], [4.58, 6.172, 17.379], [-0.403, 9.856, 17.453], [-0.385, 9.776, 19.549], [6.026, 4.524, 17.903], [-0.385, 6.278, 19.55], [7.724, 4.53, 21.564], [6.888, 7.978, 15.98], [6.279, 8.028, 20.042], [1.033, 4.525, 20.033], [0.864, 1.005, 17.861], [2.077, 4.469, 16.03], [2.116, 1.039, 16.185], [8.824, 4.481, 17.72], [3.615, 9.776, 21.139], [0.419, 8.039, 17.886], [6.072, 2.791, 15.942], [0.842, 4.49, 17.806], [7.378, 4.604, 16.277], [1.032, 1.027, 20.032], [8.868, 6.278, 21.136], [3.166, 9.902, 15.726], [4.912, 4.526, 21.509], [0.665, 2.688, 15.793], [3.615, 6.276, 21.139], [4.867, 2.776, 19.554], [7.291, 1.135, 16.199], [8.323, 6.598, 16.536], [8.394, 0.654, 14.437], [2.47, 8.027, 21.561], [3.714, 8.041, 17.196], [-0.337, 1.028, 21.504], [6.038, 1.066, 17.906], [1.438, 4.772, 14.02], [8.796, 0.989, 17.578], [9.92, 2.767, 17.434], [2.143, 9.777, 19.749], [7.392, 9.778, 19.752], [4.911, 8.027, 21.514], [9.656, 3.0, 14.052], [4.696, 8.256, 14.198], [8.415, 6.429, 13.668], [10.114, 7.583, 11.362], [5.981, 8.433, 11.696], [8.515, 2.838, 15.942], [3.218, 8.021, 15.307], [1.91, 7.73, 14.178], [8.621, 9.153, 16.305]]}, "run_times": ["melt and quench of 2 cells with the learned potential PET-MAD, 64 runs (153 atoms): 3,004 to 7,152 s each on 4 vCPUs (AMD EPYC).", "r²SCAN relaxation, 128 runs (153 atoms): 80 to 699 s each on 16 vCPUs (AMD EPYC, Intel Xeon).", "HSE06 single point, 4 runs (153 atoms): 375 to 753 s each on 16 vCPUs (AMD EPYC, Intel Xeon)."]}